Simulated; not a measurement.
{"material": "amorphous Ga₀.₉Sc₀.₁O₀.₉₁N₀.₃₉ on 4H-SiC", "family": "amorphous insulators on GaN and silicon carbide", "design": {"channel": "4H-SiC", "host": "Ga", "guest": "Sc", "share": 0.1, "nitrogen": 0.3}, "what": "one cell of amorphous Ga₀.₉Sc₀.₁O₀.₉₁N₀.₃₉", "formula": "Ga50Sc6N22O51", "method": "Quenched from the melt with the learned potential PET-MAD, which also gave the vibrations, and relaxed with its cell in r²SCAN (our DFT code). The gap with vibrations is from one snapshot, so its difference from the gap at rest is noisy. A gap is at Γ. It passes over one filled level for every 20 anions, and up to as many empty ones that are spread over fewer than ten atoms. The optical permittivity is from r²SCAN in VASP.", "check_against_measurements": {"summary": "Barriers for holes were compared with 18 photoemission values from three groups, mostly of simple oxides on GaN. A change of insulator within one group's values was 0.63 eV off, against 1.03 eV for predicting no change, but among the metal oxides alone it was hardly better than predicting no change. Barriers for electrons failed the same check (1.6 eV off, no better than no change), and oxynitrides, the interface's own dipole and the other properties are unchecked.", "properties": {"barrier for holes": {"bar": "missed, with an error in a change of 0.63 eV, where 0.5 was allowed and predicting no change gives 1.03", "least_change_taken_as_resolved": "0.65 eV"}}, "failed": {"barrier for electrons": "an error in a change of 1.63 eV, against a bar of 0.50 and 1.60 for predicting no change"}}, "known_limit": "Against 12 measured cases on GaN and SiC, ten of this method's conduction edges were within about 0.8 eV, as often high as low. MgO's was about 3 eV too low, and that of an oxide of Al and Ti 1.5 eV too high. So a change in the barrier for electrons between insulators was no better than predicting none.", "caveats": ["By our own rule, a cell is partly crystallised if its cations' strongest Bragg peak is over half a perfect crystal's. Glassy ones have 0.15 to 0.4 of it, and some lie between.", "The hybrid's gaps of these glasses can miss those of real films by about 2 eV either way. Silica's is 9.9 eV against a measured 8.9 (Afanas'ev and Stesmans, 2000), and MgO's barriers on GaN are 2.3 eV for holes and 0.1 for electrons, against a measured 1.2 and 2.8 (Supardan and colleagues, 2019)."], "quench_ps": 14.7, "partly_crystallised": false, "density_g_cm3": 4.965, "optical_permittivity_zz": 4.124, "gap_ev": {"r2scan": 2.357, "hse06": 3.308, "dielectric_dependent_pbe0": 3.97, "dielectric_dependent_pbe0_with_vibrations": 3.777}, "cations": {"Ga": {"anions_around": 4.14, "median_bond_angstrom": 1.905}, "Sc": {"anions_around": 6.0, "median_bond_angstrom": 2.135}}, "largest_force_left_ev_angstrom": 0.024, "structure_from_learned_potential": {"lattice_angstrom": [[11.827, 0.0, 0.0], [0.0, 11.827, 0.0], [0.0, 0.0, 11.827]], "sites_fractional": [["O", 0.1396, 0.31, 0.2569], ["O", 0.6699, 0.605, 0.8323], ["N", 0.3822, 0.2536, 0.8391], ["Ga", 0.9566, 0.9829, 0.4609], ["N", 0.6597, 0.5237, 0.5892], ["Ga", 0.8327, 0.2527, 0.5153], ["N", 0.4625, 0.8316, 0.3385], ["N", 0.1092, 0.8309, 0.9138], ["Ga", 0.6952, 0.4834, 0.7317], ["O", 0.3512, 0.3259, 0.2994], ["O", 0.5347, 0.1698, 0.9827], ["N", 0.4304, 0.6292, 0.4896], ["O", 0.8134, 0.3864, 0.1877], ["N", 0.4204, 0.4271, 0.0461], ["Ga", 0.1717, 0.8896, 0.6036], ["O", 0.8069, 0.2574, 0.6657], ["O", 0.3201, 0.1801, 0.086], ["Ga", 0.7428, 0.9815, 0.843], ["O", 0.8325, 0.7643, 0.9315], ["Sc", 0.4895, 0.8504, 0.9743], ["Ga", 0.4512, 0.3787, 0.7648], ["Ga", 0.7695, 0.12, 0.3169], ["O", 0.0036, 0.5406, 0.5594], ["Ga", 0.5354, 0.8773, 0.7365], ["Ga", 0.4964, 0.1325, 0.8221], ["Ga", 0.964, 0.038, 0.1691], ["Ga", 0.5217, 0.4913, 0.5314], ["Sc", 0.6776, 0.408, 0.3127], ["Ga", 0.4485, 0.4365, 0.2017], ["O", 0.5596, 0.3159, 0.2251], ["N", 0.056, 0.0087, 0.5915], ["Ga", 0.7527, 0.7283, 0.7983], ["Ga", 0.2129, 0.4419, 0.3263], ["Ga", 0.7671, 0.8433, 0.0665], ["O", 0.8846, 0.1181, 0.4415], ["Ga", 0.5818, 0.8967, 0.2513], ["O", 0.9346, 0.4218, 0.982], ["Ga", 0.7274, 0.8901, 0.5779], ["Ga", 0.415, 0.2739, 0.9976], ["Ga", 0.3654, 0.6595, 0.8102], ["O", 0.2559, 0.1444, 0.666], ["N", 0.6075, 0.3739, 0.8061], ["O", 0.6947, 0.5425, 0.0626], ["Ga", 0.6209, 0.0715, 0.063], ["N", 0.9583, 0.3477, 0.4477], ["Ga", 0.9434, 0.5742, 0.6977], ["Ga", 0.5141, 0.7751, 0.4836], ["N", 0.0293, 0.9633, 0.3081], ["Ga", 0.1397, 0.7097, 0.8043], ["Ga", 0.0734, 0.4807, 0.9381], ["Ga", 0.3422, 0.0211, 0.1163], ["O", 0.505, 0.9813, 0.1381], ["O", 0.1317, 0.7456, 0.1703], ["N", 0.9196, 0.8954, 0.1045], ["Sc", 0.2027, 0.2463, 0.8], ["Ga", 0.2949, 0.5028, 0.9784], ["Ga", 0.0783, 0.4016, 0.5476], ["O", 0.7261, 0.253, 0.393], ["Ga", 0.4882, 0.254, 0.3551], ["Ga", 0.9014, 0.3397, 0.8427], ["N", 0.6948, 0.8647, 0.7365], ["O", 0.918, 0.1752, 0.2409], ["O", 0.9732, 0.1318, 0.0434], ["O", 0.1605, 0.0881, 0.8787], ["O", 0.4255, 0.5199, 0.8414], ["Ga", 0.0034, 0.1049, 0.8928], ["N", 0.2588, 0.6569, 0.9304], ["O", 0.7186, 0.9664, 0.3149], ["O", 0.4773, 0.7623, 0.8213], ["Sc", 0.3587, 0.0215, 0.6327], ["Ga", 0.5724, 0.0949, 0.5339], ["Ga", 0.9644, 0.9209, 0.6912], ["Sc", 0.5672, 0.5314, 0.9454], ["O", 0.461, 0.9794, 0.8314], ["N", 0.4861, 0.1039, 0.4047], ["O", 0.5458, 0.3755, 0.4341], ["O", 0.7273, 0.1391, 0.1548], ["Ga", 0.767, 0.7997, 0.3354], ["O", 0.4041, 0.4408, 0.6275], ["O", 0.1094, 0.2939, 0.6468], ["Ga", 0.2635, 0.2125, 0.2317], ["O", 0.2676, 0.9093, 0.7303], ["Ga", 0.9594, 0.8617, 0.9471], ["O", 0.9131, 0.7595, 0.3407], ["O", 0.707, 0.0401, 0.5553], ["Ga", 0.3072, 0.5578, 0.5738], ["O", 0.522, 0.6902, 0.0301], ["O", 0.2607, 0.6513, 0.6909], ["O", 0.7958, 0.5504, 0.3931], ["Ga", 0.7449, 0.6325, 0.5252], ["N", 0.3142, 0.9041, 0.0122], ["Ga", 0.1277, 0.1504, 0.5811], ["O", 0.0688, 0.7923, 0.6797], ["N", 0.6688, 0.9394, 0.9823], ["Ga", 0.2112, 0.7751, 0.0315], ["N", 0.9111, 0.9805, 0.8342], ["O", 0.3125, 0.5449, 0.2614], ["Ga", 0.0752, 0.5956, 0.1735], ["Sc", 0.8424, 0.2486, 0.088], ["O", 0.8815, 0.8839, 0.5596], ["N", 0.6811, 0.7715, 0.4743], ["O", 0.8543, 0.4594, 0.7574], ["O", 0.9324, 0.6233, 0.1253], ["N", 0.2645, 0.9497, 0.4842], ["O", 0.2138, 0.4612, 0.486], ["O", 0.4874, 0.1339, 0.6553], ["O", 0.0705, 0.529, 0.3144], ["Ga", 0.613, 0.6464, 0.1533], ["Ga", 0.1699, 0.0115, 0.3662], ["O", 0.2, 0.4062, 0.8837], ["Ga", 0.9414, 0.5067, 0.4034], ["Ga", 0.3885, 0.9768, 0.3749], ["O", 0.6557, 0.1037, 0.7979], ["Ga", 0.2242, 0.9471, 0.8784], ["O", 0.0229, 0.2488, 0.8379], ["N", 0.5461, 0.5558, 0.2636], ["N", 0.6874, 0.7814, 0.1937], ["Ga", 0.4231, 0.6374, 0.3282], ["O", 0.488, 0.8921, 0.589], ["O", 0.1511, 0.5085, 0.0717], ["Ga", 0.7025, 0.2478, 0.7836], ["N", 0.2848, 0.0519, 0.2624], ["Ga", 0.0186, 0.2433, 0.3433], ["Ga", 0.9991, 0.8196, 0.2285], ["O", 0.1304, 0.1601, 0.4228], ["O", 0.7962, 0.2519, 0.9164], ["Ga", 0.8426, 0.5067, 0.0905], ["O", 0.0398, 0.5875, 0.8201], ["O", 0.8334, 0.6777, 0.6672]]}, "structure_after_r2scan": {"lattice_angstrom": [[12.122, -0.073, 0.026], [-0.073, 11.392, -0.094], [0.026, -0.094, 11.819]], "sites_fractional": [["O", 0.1488, 0.3136, 0.2565], ["O", 0.6822, 0.5967, 0.845], ["N", 0.3838, 0.2477, 0.8399], ["Ga", 0.9543, 0.9526, 0.4431], ["N", 0.6447, 0.5509, 0.6064], ["Ga", 0.8391, 0.2285, 0.5032], ["N", 0.4623, 0.8259, 0.337], ["N", 0.1082, 0.8283, 0.9138], ["Ga", 0.6975, 0.4806, 0.7318], ["O", 0.3561, 0.3344, 0.3083], ["O", 0.5395, 0.1802, 0.9839], ["N", 0.4272, 0.63, 0.4917], ["O", 0.8093, 0.3933, 0.2007], ["N", 0.4153, 0.4327, 0.0518], ["Ga", 0.1745, 0.8832, 0.6027], ["O", 0.8249, 0.2312, 0.6588], ["O", 0.321, 0.1847, 0.0875], ["Ga", 0.7459, 0.9796, 0.8458], ["O", 0.8346, 0.7632, 0.9306], ["Sc", 0.4873, 0.8562, 0.9735], ["Ga", 0.459, 0.3707, 0.7602], ["Ga", 0.7735, 0.1235, 0.2987], ["O", 0.0026, 0.5436, 0.5574], ["Ga", 0.5335, 0.876, 0.7374], ["Ga", 0.5029, 0.1329, 0.8257], ["Ga", 0.9758, 0.0416, 0.1655], ["Ga", 0.5221, 0.496, 0.5347], ["Sc", 0.6796, 0.4035, 0.3157], ["Ga", 0.4542, 0.4292, 0.2044], ["O", 0.5572, 0.3045, 0.2337], ["N", 0.0556, 0.9956, 0.5795], ["Ga", 0.7526, 0.7269, 0.7995], ["Ga", 0.2124, 0.4508, 0.3323], ["Ga", 0.7671, 0.8457, 0.0664], ["O", 0.8807, 0.0925, 0.4229], ["Ga", 0.5734, 0.8965, 0.243], ["O", 0.9263, 0.4263, 0.0132], ["Ga", 0.7285, 0.8982, 0.5856], ["Ga", 0.4139, 0.2767, 0.996], ["Ga", 0.3659, 0.65, 0.8158], ["O", 0.2485, 0.172, 0.6449], ["N", 0.6135, 0.3597, 0.7948], ["O", 0.6935, 0.5444, 0.071], ["Ga", 0.6241, 0.0794, 0.0618], ["N", 0.9583, 0.3403, 0.4444], ["Ga", 0.9453, 0.5756, 0.6984], ["Ga", 0.5161, 0.7767, 0.4868], ["N", 0.0425, 0.9601, 0.2909], ["Ga", 0.1407, 0.6941, 0.8112], ["Ga", 0.0614, 0.4415, 0.9351], ["Ga", 0.3422, 0.0227, 0.1151], ["O", 0.5024, 0.9843, 0.1321], ["O", 0.1278, 0.744, 0.1655], ["N", 0.9159, 0.8994, 0.0995], ["Sc", 0.2114, 0.2483, 0.8008], ["Ga", 0.2829, 0.5006, 0.9938], ["Ga", 0.0731, 0.4003, 0.5444], ["O", 0.7329, 0.2507, 0.3906], ["Ga", 0.4842, 0.2535, 0.3684], ["Ga", 0.9246, 0.3067, 0.757], ["N", 0.6897, 0.8622, 0.7383], ["O", 0.923, 0.1834, 0.2335], ["O", 0.9879, 0.141, 0.0434], ["O", 0.1498, 0.0923, 0.8633], ["O", 0.4414, 0.5155, 0.8377], ["Ga", 0.9969, 0.1192, 0.8918], ["N", 0.2601, 0.6542, 0.9337], ["O", 0.6953, 0.9794, 0.3111], ["O", 0.4781, 0.7557, 0.8216], ["Sc", 0.3524, 0.0433, 0.6162], ["Ga", 0.568, 0.087, 0.5417], ["Ga", 0.9677, 0.9159, 0.6889], ["Sc", 0.5654, 0.5406, 0.95], ["O", 0.4695, 0.9761, 0.8432], ["N", 0.4652, 0.1045, 0.4293], ["O", 0.5578, 0.3706, 0.4466], ["O", 0.7377, 0.1491, 0.1418], ["Ga", 0.7513, 0.8179, 0.3394], ["O", 0.4057, 0.4319, 0.6249], ["O", 0.0635, 0.2868, 0.6519], ["Ga", 0.2711, 0.2164, 0.2362], ["O", 0.2693, 0.9287, 0.7236], ["Ga", 0.9604, 0.8637, 0.9438], ["O", 0.8997, 0.8084, 0.3529], ["O", 0.706, 0.0517, 0.5555], ["Ga", 0.3108, 0.5524, 0.5778], ["O", 0.5208, 0.6929, 0.0367], ["O", 0.2616, 0.643, 0.6984], ["O", 0.7962, 0.5516, 0.4042], ["Ga", 0.745, 0.6396, 0.5319], ["N", 0.3104, 0.9081, 0.0061], ["Ga", 0.1157, 0.1461, 0.5758], ["O", 0.0738, 0.7843, 0.6842], ["N", 0.671, 0.9408, 0.9841], ["Ga", 0.2085, 0.7771, 0.032], ["N", 0.9128, 0.9827, 0.8311], ["O", 0.2968, 0.5643, 0.2658], ["Ga", 0.0762, 0.5887, 0.175], ["Sc", 0.8609, 0.2651, 0.0759], ["O", 0.8761, 0.8816, 0.5682], ["N", 0.6769, 0.7793, 0.4774], ["O", 0.8559, 0.4493, 0.7406], ["O", 0.9308, 0.6396, 0.1624], ["N", 0.2616, 0.9424, 0.4791], ["O", 0.2112, 0.4538, 0.4935], ["O", 0.4866, 0.1383, 0.663], ["O", 0.0673, 0.5289, 0.3198], ["Ga", 0.6082, 0.6455, 0.1611], ["Ga", 0.1717, 0.0072, 0.3614], ["O", 0.2085, 0.406, 0.8848], ["Ga", 0.9373, 0.5028, 0.4049], ["Ga", 0.3842, 0.9703, 0.3745], ["O", 0.6564, 0.0981, 0.7971], ["Ga", 0.2192, 0.9492, 0.8735], ["O", 0.0369, 0.2824, 0.8593], ["N", 0.5383, 0.5557, 0.2706], ["N", 0.6866, 0.7836, 0.1949], ["Ga", 0.4162, 0.645, 0.3288], ["O", 0.4897, 0.9032, 0.5898], ["O", 0.1393, 0.4951, 0.069], ["Ga", 0.7159, 0.2412, 0.7871], ["N", 0.2911, 0.0515, 0.2636], ["Ga", 0.0261, 0.2453, 0.3343], ["Ga", 0.987, 0.8105, 0.2169], ["O", 0.1286, 0.161, 0.4195], ["O", 0.8335, 0.2341, 0.8885], ["Ga", 0.839, 0.5211, 0.107], ["O", 0.0405, 0.5677, 0.82], ["O", 0.8358, 0.6785, 0.6711]]}, "run_times": ["r²SCAN and HSE06 on the channel's crystal in our DFT code (8 atoms): 8 s on 16 vCPUs (Intel Xeon).", "melt, quench and vibrations of the glass with PET-MAD, 6 runs (129 atoms): 952 to 2,418 s each on 4 vCPUs (AMD EPYC, Intel Xeon).", "r²SCAN relaxation of the glass in our DFT code, 6 runs (129 atoms): 241 to 746 s each on 16 vCPUs (AMD EPYC, Intel Xeon).", "levels of the glass in our DFT code, once with HSE06 and twice with dielectric-dependent PBE0, 6 runs (129 atoms): 669 to 1,073 s each on 16 vCPUs (AMD EPYC, Intel Xeon).", "melt and quench of the insulator on the channel with PET-MAD, 10 runs (296 atoms): 931 to 2,031 s each on 16 vCPUs (AMD EPYC, Intel Xeon).", "r²SCAN relaxation of the stack in our DFT code, 10 runs (392 atoms): 174 to 614 s each on 16 vCPUs (AMD EPYC, Intel Xeon)."]}